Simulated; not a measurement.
{"material": "amorphous Mg₀.₈Ga₀.₂O₁.₁ on monolayer WSe₂", "family": "amorphous insulators on monolayer channels", "design": {"channel": "WSe2", "host": "Mg", "guest": "Ga", "share": 0.2, "nitrogen": 0}, "what": "one periodic stack of amorphous Mg₀.₈Ga₀.₂O₁.₁ and monolayer WSe₂, with two interfaces", "formula": "Ga14Mg56W12H8O81Se24", "method": "A stack is periodic, with one perfect trigonal prismatic sheet of 12 formula units between the two faces of a film of the insulator. The film was melted and quenched alone by the learned potential PET-MAD, with every mass set to 25 u, and four hydrogens on each face, which extra anions balance (two H₂O in an oxide). Restraints kept it within 21 Å, the anions apart, and each hydrogen on an anion near its face. That potential, with D3's dispersion, laid the sheet on the film and set the stack's height. Then r²SCAN+rVV10 relaxed its atoms for up to about eight steps at Γ, and r²SCAN at one other k-point lined up the sheet and the film's middle by the potentials at their atoms. The insulator's edges are medians over 6 cells of the glass alone, which PET-MAD quenched and r²SCAN relaxed. They are from PBE0 with 1/ε∞ of exact exchange, in one snapshot of PET-MAD's zero-point and 300 K vibrations. The sheet is cut from the 2H crystal, as r²SCAN+rVV10 relaxes that. Its edges are the free sheet's in HSE06, each moved as spin–orbit coupling moves r²SCAN's. The code is our DFT code, but for the crystal, the spin–orbit shifts and the glass's ε∞, which are VASP's.", "check_against_measurements": {"summary": "This method failed its check, against 20 barriers for holes by photoemission on MoS₂ and WS₂ of one or more layers. A change of insulator was 1.31 eV off (root mean square), where 0.5 was allowed and predicting no change gives 1.28. The values were 1.0 eV off, and the worst, one each of TiO₂ and ZnO, 2.5 eV. Three changes of channel on silica were 0.95 eV off, against 0.57. Six conduction edges by internal photoemission were from 0.4 eV too low to 1.4 eV too high. These figures are from before hydrogen was tethered to the anions in the melt. The channel's gap, which the barrier for electrons subtracts, is unchecked, as are the density, the permittivity and the bonds.", "properties": {}}, "caveats": ["The barriers rest on the dipoles of the film's faces, which the potential and the assumed amount of hydrogen set, and the standard errors leave that out. The potential feels no long-range field, and nothing keeps a film unpolarised. So a stack's barriers are for the film's middle, between faces whose own can differ by 2 eV. An insulator that is grown on a sheet may meet it quite differently, and its screening of the sheet's gap isn't included.", "A stack has a gap if r²SCAN gives it over 0.3 eV at its one k-point. The others are averaged in, and the mean is unsound if they are the majority.", "By our own rule, a cell is partly crystallised if its cations' strongest Bragg peak is over half a perfect crystal's. Glassy ones have 0.15 to 0.4 of it, and some lie between.", "The hybrid's gaps of these glasses can miss those of real films by about 2 eV either way. Silica's is 9.9 eV against a measured 8.9 (Afanas'ev and Stesmans, 2000).", "The quick quench leaves defects in some films, such as molecules of water, or silicon with under four anions."], "this_stack": {"electron_barrier_ev": 1.442, "hole_barrier_ev": 2.133, "r2scan_gap_at_one_k_point_ev": 2.179}, "mean_of_all_stacks": {"electron_barrier_ev": 1.534, "hole_barrier_ev": 2.04, "percent_with_a_gap": 100.0}, "partly_crystallised": false, "strongest_bragg_peak_of_the_cations": 0.226, "closest_pair_across_without_hydrogen": {"atoms": "Se–O", "angstrom": 3.13}, "hydrogens_on_no_anion": 0, "oxygens_with_two_or_more_hydrogens": 0, "quench_ps": 15.0, "structure_from_learned_potential": {"lattice_angstrom": [[11.424, 0.0, 0.0], [-5.712, 9.894, 0.0], [0.0, 0.0, 25.654]], "sites_fractional": [["W", 0.1656, 0.648, 0.0596], ["Se", 0.8325, 0.3148, 0.9952], ["Se", 0.8309, 0.3144, 0.1248], ["W", 0.3317, 0.9798, 0.06], ["Se", 0.9977, 0.648, 0.9952], ["Se", 0.9979, 0.6456, 0.124], ["W", 0.1652, 0.149, 0.0605], ["Se", 0.8319, 0.8152, 0.9957], ["Se", 0.8309, 0.8148, 0.1251], ["W", 0.3315, 0.4821, 0.0599], ["Se", 0.9978, 0.1485, 0.996], ["Se", 0.9985, 0.149, 0.1254], ["W", 0.4977, 0.815, 0.0598], ["Se", 0.165, 0.4814, 0.9947], ["Se", 0.1654, 0.4822, 0.125], ["W", 0.4979, 0.3156, 0.0595], ["Se", 0.165, 0.98, 0.9968], ["Se", 0.1648, 0.9811, 0.1251], ["W", 0.6645, 0.6482, 0.0603], ["Se", 0.3308, 0.3147, 0.995], ["Se", 0.3319, 0.3159, 0.1247], ["W", 0.8311, 0.9819, 0.0604], ["Se", 0.4988, 0.6485, 0.9951], ["Se", 0.4977, 0.6486, 0.1249], ["W", 0.6653, 0.1481, 0.0595], ["Se", 0.3318, 0.8147, 0.9946], ["Se", 0.3312, 0.814, 0.1251], ["W", 0.8306, 0.4804, 0.0597], ["Se", 0.4981, 0.1479, 0.9949], ["Se", 0.4973, 0.1477, 0.123], ["W", 0.9971, 0.8134, 0.0606], ["Se", 0.665, 0.4822, 0.9948], ["Se", 0.664, 0.4805, 0.125], ["W", 0.9988, 0.3157, 0.0603], ["Se", 0.665, 0.9812, 0.9948], ["Se", 0.6641, 0.982, 0.1248], ["Mg", 0.3491, 0.7863, 0.5505], ["Mg", 0.9676, 0.7065, 0.4004], ["Mg", 0.9016, 0.3817, 0.444], ["O", 0.5143, 0.0019, 0.3479], ["O", 0.819, 0.1526, 0.6025], ["Mg", 0.6322, 0.9879, 0.6075], ["O", 0.0282, 0.1239, 0.6498], ["O", 0.2668, 0.4624, 0.4364], ["O", 0.6973, 0.5595, 0.2693], ["Mg", 0.599, 0.2472, 0.6611], ["O", 0.7649, 0.9724, 0.8635], ["Mg", 0.6536, 0.3902, 0.394], ["O", 0.518, 0.5592, 0.588], ["Ga", 0.881, 0.6972, 0.6922], ["O", 0.2862, 0.0004, 0.2991], ["O", 0.9923, 0.9908, 0.7979], ["O", 0.776, 0.4596, 0.4587], ["Mg", 0.7245, 0.8781, 0.6909], ["Mg", 0.642, 0.5213, 0.755], ["Mg", 0.1488, 0.3496, 0.3788], ["Ga", 0.9726, 0.6286, 0.788], ["O", 0.0085, 0.9479, 0.5589], ["O", 0.9989, 0.2787, 0.4284], ["O", 0.8258, 0.0613, 0.7221], ["Mg", 0.7127, 0.5961, 0.4721], ["Mg", 0.2992, 0.0616, 0.7177], ["O", 0.7801, 0.2855, 0.7058], ["Mg", 0.0176, 0.1027, 0.7332], ["O", 0.6108, 0.3493, 0.7911], ["O", 0.0583, 0.5773, 0.4247], ["Mg", 0.6172, 0.74, 0.5563], ["O", 0.7651, 0.2826, 0.3827], ["Ga", 0.1804, 0.4592, 0.683], ["O", 0.8365, 0.1107, 0.3291], ["O", 0.5187, 0.1953, 0.4315], ["Mg", 0.0302, 0.9541, 0.6484], ["O", 0.2912, 0.803, 0.6215], ["O", 0.4656, 0.5258, 0.3407], ["Mg", 0.8247, 0.8248, 0.7805], ["Mg", 0.1752, 0.8421, 0.4754], ["O", 0.4669, 0.5023, 0.7365], ["Mg", 0.4029, 0.1412, 0.5859], ["Mg", 0.8807, 0.5804, 0.2691], ["O", 0.5401, 0.3119, 0.3309], ["Mg", 0.6197, 0.9097, 0.8107], ["Mg", 0.3252, 0.4468, 0.5704], ["Mg", 0.219, 0.5967, 0.4642], ["O", 0.8222, 0.6521, 0.7853], ["Mg", 0.8609, 0.1005, 0.4132], ["O", 0.0099, 0.6652, 0.3284], ["Mg", 0.8886, 0.3121, 0.3228], ["O", 0.1572, 0.8896, 0.4002], ["Mg", 0.9137, 0.2145, 0.6752], ["Ga", 0.4198, 0.9395, 0.6677], ["O", 0.9605, 0.7605, 0.4725], ["O", 0.9707, 0.2328, 0.848], ["O", 0.2705, 0.6172, 0.7167], ["O", 0.9561, 0.4681, 0.8035], ["O", 0.4862, 0.2857, 0.5319], ["O", 0.2654, 0.9931, 0.5331], ["Mg", 0.5658, 0.3723, 0.251], ["Mg", 0.8667, 0.9526, 0.324], ["O", 0.4954, 0.1092, 0.7162], ["O", 0.0825, 0.0406, 0.8885], ["O", 0.5169, 0.0738, 0.6147], ["Mg", 0.9232, 0.0601, 0.583], ["Ga", 0.9497, 0.0649, 0.8539], ["Mg", 0.8572, 0.7624, 0.5799], ["O", 0.4213, 0.8079, 0.8026], ["Mg", 0.7265, 0.0397, 0.5071], ["Mg", 0.7787, 0.3207, 0.7862], ["O", 0.9953, 0.7499, 0.233], ["O", 0.0803, 0.4321, 0.3318], ["O", 0.5908, 0.2142, 0.2395], ["Mg", 0.0954, 0.8492, 0.2937], ["O", 0.558, 0.879, 0.5406], ["Mg", 0.4843, 0.4816, 0.6612], ["Mg", 0.4329, 0.6595, 0.7598], ["Ga", 0.3958, 0.3439, 0.3262], ["Mg", 0.0701, 0.3886, 0.803], ["Mg", 0.31, 0.9058, 0.3615], ["Mg", 0.5084, 0.1451, 0.7929], ["Mg", 0.8639, 0.46, 0.6687], ["O", 0.5132, 0.7207, 0.4129], ["O", 0.9851, 0.7654, 0.6309], ["O", 0.8464, 0.3961, 0.2656], ["O", 0.6754, 0.8052, 0.3267], ["O", 0.3204, 0.0293, 0.8046], ["Mg", 0.7752, 0.1532, 0.8646], ["Ga", 0.4405, 0.5366, 0.4146], ["O", 0.2303, 0.0375, 0.6378], ["Mg", 0.5083, 0.8412, 0.4635], ["Mg", 0.9217, 0.592, 0.5113], ["O", 0.7423, 0.369, 0.6071], ["Mg", 0.4799, 0.1242, 0.3004], ["O", 0.2979, 0.7324, 0.3462], ["Mg", 0.0893, 0.2437, 0.4855], ["O", 0.9647, 0.4291, 0.5297], ["Mg", 0.4914, 0.7954, 0.3453], ["O", 0.2834, 0.4102, 0.6459], ["O", 0.6576, 0.1072, 0.8003], ["O", 0.7312, 0.2966, 0.8696], ["O", 0.3254, 0.7958, 0.4732], ["O", 0.7315, 0.2081, 0.5063], ["Mg", 0.1356, 0.9624, 0.8298], ["O", 0.718, 0.5396, 0.6822], ["Mg", 0.114, 0.0365, 0.3886], ["Ga", 0.656, 0.6315, 0.3236], ["O", 0.6415, 0.7837, 0.7628], ["O", 0.1936, 0.2507, 0.5523], ["O", 0.7128, 0.7727, 0.4866], ["Ga", 0.1217, 0.5994, 0.3534], ["Mg", 0.6301, 0.2922, 0.4926], ["Mg", 0.6681, 0.0853, 0.7245], ["Ga", 0.1057, 0.5493, 0.5719], ["O", 0.4654, 0.3047, 0.6386], ["Mg", 0.6079, 0.4398, 0.5815], ["O", 0.9874, 0.6232, 0.714], ["Mg", 0.2915, 0.3536, 0.7565], ["O", 0.8945, 0.8607, 0.7063], ["O", 0.759, 0.8656, 0.6074], ["O", 0.2226, 0.1764, 0.7283], ["O", 0.1092, 0.701, 0.5438], ["O", 0.6658, 0.0045, 0.4335], ["O", 0.5704, 0.918, 0.678], ["Mg", 0.1715, 0.6957, 0.6832], ["O", 0.2268, 0.233, 0.3543], ["Ga", 0.8168, 0.2922, 0.5667], ["Mg", 0.1626, 0.861, 0.5924], ["Mg", 0.2349, 0.2181, 0.6487], ["O", 0.1172, 0.7804, 0.8151], ["Mg", 0.3924, 0.252, 0.463], ["Ga", 0.1706, 0.084, 0.5305], ["Ga", 0.2942, 0.8529, 0.7893], ["O", 0.5214, 0.4462, 0.4408], ["O", 0.7512, 0.6417, 0.3854], ["Ga", 0.6125, 0.1203, 0.4018], ["O", 0.2645, 0.5731, 0.5432], ["Mg", 0.2121, 0.1232, 0.2827], ["O", 0.0553, 0.486, 0.64], ["O", 0.2709, 0.8722, 0.7172], ["O", 0.904, 0.9559, 0.4031], ["O", 0.0391, 0.9829, 0.3069], ["O", 0.1835, 0.1364, 0.46], ["Mg", 0.7138, 0.7963, 0.4092], ["O", 0.2683, 0.4607, 0.8125], ["O", 0.0806, 0.3212, 0.7304], ["O", 0.7643, 0.5909, 0.5463], ["Mg", 0.9133, 0.9068, 0.4821], ["O", 0.3664, 0.2912, 0.2572], ["O", 0.9097, 0.0773, 0.5041], ["H", 0.7401, 0.0691, 0.3231], ["H", 0.569, 0.1693, 0.2062], ["H", 0.7656, 0.328, 0.2479], ["H", 0.9608, 0.7838, 0.206], ["H", 0.1045, 0.0621, 0.9246], ["H", 0.7866, 0.3726, 0.8913], ["H", 0.6332, 0.3687, 0.8279], ["H", 0.2972, 0.4653, 0.8479]]}, "structure_after_r2scan": {"lattice_angstrom": [[11.424, 0.0, 0.0], [-5.712, 9.894, 0.0], [0.0, 0.0, 25.654]], "sites_fractional": [["W", 0.1091, 0.5694, 0.0589], ["Se", 0.7769, 0.2358, 0.994], ["Se", 0.7764, 0.2364, 0.1239], ["W", 0.2758, 0.9023, 0.0584], ["Se", 0.9426, 0.5694, 0.9935], ["Se", 0.9422, 0.5694, 0.1239], ["W", 0.1095, 0.0701, 0.0584], ["Se", 0.7758, 0.7367, 0.9936], ["Se", 0.7764, 0.737, 0.1239], ["W", 0.2759, 0.404, 0.0593], ["Se", 0.9416, 0.0701, 0.994], ["Se", 0.9431, 0.0695, 0.124], ["W", 0.4426, 0.7368, 0.059], ["Se", 0.1095, 0.4031, 0.9937], ["Se", 0.1095, 0.4036, 0.1246], ["W", 0.4434, 0.2369, 0.0589], ["Se", 0.1093, 0.9023, 0.9935], ["Se", 0.1102, 0.9043, 0.123], ["W", 0.6094, 0.5703, 0.059], ["Se", 0.2778, 0.2388, 0.9944], ["Se", 0.2757, 0.2362, 0.124], ["W", 0.7755, 0.9032, 0.0588], ["Se", 0.4426, 0.5702, 0.994], ["Se", 0.4428, 0.5703, 0.1244], ["W", 0.6096, 0.0691, 0.0587], ["Se", 0.2758, 0.7357, 0.9935], ["Se", 0.2753, 0.7363, 0.1241], ["W", 0.7761, 0.4031, 0.0587], ["Se", 0.443, 0.07, 0.9935], ["Se", 0.442, 0.0686, 0.1232], ["W", 0.9426, 0.7362, 0.0586], ["Se", 0.6097, 0.4037, 0.9937], ["Se", 0.6096, 0.404, 0.1241], ["W", 0.9435, 0.2369, 0.0592], ["Se", 0.609, 0.9025, 0.9933], ["Se", 0.6093, 0.9032, 0.1242], ["Mg", 0.3605, 0.804, 0.5508], ["Mg", 0.9774, 0.7199, 0.4], ["Mg", 0.9124, 0.398, 0.4435], ["O", 0.5251, 0.0169, 0.3477], ["O", 0.8319, 0.171, 0.6028], ["Mg", 0.645, 0.0038, 0.6086], ["O", 0.0414, 0.1425, 0.6507], ["O", 0.2777, 0.4798, 0.4348], ["O", 0.7062, 0.5717, 0.2678], ["Mg", 0.6127, 0.2662, 0.6618], ["O", 0.7798, 0.9994, 0.8689], ["Mg", 0.6632, 0.4062, 0.3932], ["O", 0.5302, 0.5767, 0.5882], ["Ga", 0.8938, 0.7157, 0.6928], ["O", 0.2953, 0.0128, 0.2979], ["O", 0.0024, 0.0087, 0.8002], ["O", 0.7874, 0.4766, 0.4582], ["Mg", 0.7388, 0.8988, 0.6927], ["Mg", 0.6551, 0.5387, 0.7564], ["Mg", 0.1579, 0.365, 0.3781], ["Ga", 0.9871, 0.6497, 0.789], ["O", 0.0207, 0.9657, 0.5594], ["O", 0.0096, 0.2946, 0.4282], ["O", 0.8406, 0.0822, 0.7234], ["Mg", 0.7233, 0.612, 0.472], ["Mg", 0.3137, 0.0817, 0.7184], ["O", 0.7952, 0.3058, 0.7067], ["Mg", 0.0312, 0.1225, 0.7346], ["O", 0.6278, 0.3697, 0.7932], ["O", 0.0701, 0.593, 0.4243], ["Mg", 0.6294, 0.7575, 0.5566], ["O", 0.7752, 0.2998, 0.3816], ["Ga", 0.1948, 0.4803, 0.6839], ["O", 0.8462, 0.1252, 0.3293], ["O", 0.5302, 0.2121, 0.4314], ["Mg", 0.0429, 0.9725, 0.6493], ["O", 0.3047, 0.8221, 0.6223], ["O", 0.4759, 0.54, 0.3397], ["Mg", 0.8382, 0.8418, 0.7817], ["Mg", 0.1865, 0.8585, 0.4755], ["O", 0.4819, 0.5235, 0.7374], ["Mg", 0.4164, 0.1587, 0.5863], ["Mg", 0.8885, 0.5889, 0.2687], ["O", 0.5468, 0.3242, 0.3299], ["Mg", 0.6343, 0.9316, 0.8145], ["Mg", 0.3368, 0.4649, 0.5714], ["Mg", 0.2306, 0.6128, 0.464], ["O", 0.8349, 0.6696, 0.7871], ["Mg", 0.8727, 0.115, 0.4143], ["O", 0.018, 0.677, 0.3277], ["Mg", 0.8967, 0.3246, 0.3218], ["O", 0.1679, 0.9043, 0.3998], ["Mg", 0.9281, 0.2343, 0.6758], ["Ga", 0.4335, 0.9586, 0.6688], ["O", 0.9716, 0.7765, 0.4722], ["O", 0.9894, 0.2561, 0.85], ["O", 0.2853, 0.6378, 0.7181], ["O", 0.9732, 0.49, 0.8048], ["O", 0.4985, 0.3031, 0.5321], ["O", 0.2783, 0.0112, 0.5336], ["Mg", 0.5725, 0.3836, 0.2507], ["Mg", 0.877, 0.968, 0.323], ["O", 0.5105, 0.1296, 0.7175], ["O", 0.1009, 0.0644, 0.8902], ["O", 0.531, 0.0921, 0.6157], ["Mg", 0.9362, 0.0786, 0.5833], ["Ga", 0.9641, 0.0863, 0.8561], ["Mg", 0.8697, 0.78, 0.5802], ["O", 0.4356, 0.8294, 0.8053], ["Mg", 0.7379, 0.0585, 0.5078], ["Mg", 0.7961, 0.3434, 0.7861], ["O", 0.0065, 0.7536, 0.2298], ["O", 0.0882, 0.4455, 0.3306], ["O", 0.5911, 0.2232, 0.2365], ["Mg", 0.1043, 0.8594, 0.2912], ["O", 0.5697, 0.8964, 0.541], ["Mg", 0.4989, 0.5015, 0.662], ["Mg", 0.4487, 0.6825, 0.7612], ["Ga", 0.4032, 0.3581, 0.3252], ["Mg", 0.0877, 0.4113, 0.8041], ["Mg", 0.3193, 0.9191, 0.3608], ["Mg", 0.5232, 0.1662, 0.7938], ["Mg", 0.8782, 0.4795, 0.669], ["O", 0.5247, 0.7372, 0.4121], ["O", 0.9971, 0.7832, 0.6315], ["O", 0.8517, 0.4036, 0.263], ["O", 0.6855, 0.8194, 0.3255], ["O", 0.336, 0.05, 0.8066], ["Mg", 0.7948, 0.1818, 0.8661], ["Ga", 0.4517, 0.5529, 0.4135], ["O", 0.2433, 0.0556, 0.6389], ["Mg", 0.5202, 0.8572, 0.4635], ["Mg", 0.9333, 0.6089, 0.5115], ["O", 0.7555, 0.3877, 0.6078], ["Mg", 0.489, 0.1366, 0.2999], ["O", 0.3078, 0.7466, 0.3449], ["Mg", 0.1011, 0.2605, 0.4855], ["O", 0.9767, 0.4475, 0.5302], ["Mg", 0.5018, 0.8114, 0.3445], ["O", 0.2968, 0.4293, 0.6471], ["O", 0.6739, 0.13, 0.8026], ["O", 0.7574, 0.3295, 0.8716], ["O", 0.3369, 0.8118, 0.4732], ["O", 0.7448, 0.2274, 0.5063], ["Mg", 0.1509, 0.9852, 0.8303], ["O", 0.7307, 0.5582, 0.6835], ["Mg", 0.1241, 0.0502, 0.3888], ["Ga", 0.666, 0.6455, 0.3224], ["O", 0.6568, 0.8072, 0.7661], ["O", 0.2068, 0.2685, 0.5522], ["O", 0.723, 0.7885, 0.4861], ["Ga", 0.1317, 0.6131, 0.353], ["Mg", 0.642, 0.3097, 0.4924], ["Mg", 0.6825, 0.1051, 0.7262], ["Ga", 0.1181, 0.5676, 0.5722], ["O", 0.478, 0.3232, 0.6393], ["Mg", 0.6197, 0.4571, 0.5816], ["O", 0.0013, 0.6431, 0.715], ["Mg", 0.3056, 0.3744, 0.7571], ["O", 0.9075, 0.8789, 0.7078], ["O", 0.7711, 0.8845, 0.6081], ["O", 0.2357, 0.1948, 0.7304], ["O", 0.1216, 0.7196, 0.5443], ["O", 0.677, 0.0225, 0.4339], ["O", 0.5837, 0.9364, 0.6798], ["Mg", 0.1859, 0.716, 0.6843], ["O", 0.2336, 0.2457, 0.3531], ["Ga", 0.8289, 0.3106, 0.5671], ["Mg", 0.1754, 0.8793, 0.593], ["Mg", 0.2481, 0.2368, 0.6495], ["O", 0.1307, 0.8016, 0.8167], ["Mg", 0.4033, 0.2687, 0.4633], ["Ga", 0.1824, 0.1011, 0.5306], ["Ga", 0.3085, 0.8737, 0.791], ["O", 0.5319, 0.4623, 0.44], ["O", 0.7612, 0.656, 0.3842], ["Ga", 0.6239, 0.1372, 0.4014], ["O", 0.2763, 0.5903, 0.5433], ["Mg", 0.2205, 0.1361, 0.2826], ["O", 0.0701, 0.5071, 0.6408], ["O", 0.2855, 0.892, 0.719], ["O", 0.9151, 0.9708, 0.4021], ["O", 0.0462, 0.9918, 0.3041], ["O", 0.1936, 0.1517, 0.4597], ["Mg", 0.725, 0.8105, 0.4082], ["O", 0.2849, 0.4814, 0.8139], ["O", 0.0965, 0.342, 0.7316], ["O", 0.7762, 0.6083, 0.5465], ["Mg", 0.9241, 0.9222, 0.482], ["O", 0.3731, 0.3058, 0.2559], ["O", 0.9204, 0.0932, 0.5037], ["H", 0.7494, 0.0823, 0.3237], ["H", 0.5652, 0.1729, 0.2045], ["H", 0.7713, 0.3355, 0.2451], ["H", 0.9667, 0.7888, 0.2061], ["H", 0.1497, 0.1193, 0.9196], ["H", 0.8276, 0.4119, 0.8868], ["H", 0.6539, 0.3896, 0.8299], ["H", 0.3155, 0.4873, 0.8492]]}, "definitions": "The barrier for holes is the channel's valence edge less the insulator's, and that for electrons is the insulator's conduction edge less the channel's. By our own rule, the glass's valence edge passes over one filled level for every 20 anions, which in oxides usually puts it 0.2 to 0.7 eV under the highest, and with nitrogen can put it further. Its conduction edge passes over up to as many empty levels that are spread over fewer than ten atoms.", "run_times": ["r²SCAN and HSE06 on the channel in our DFT code, 2 runs (3 to 12 atoms): 24 to 45 s each on 16 vCPUs (AMD EPYC, Intel Xeon).", "melt, quench and vibrations of the glass with PET-MAD, 6 runs (126 atoms): 2,726 to 3,379 s each on 4 vCPUs (AMD EPYC).", "r²SCAN relaxation of the glass in our DFT code, 6 runs (126 atoms): 96 to 227 s each on 16 vCPUs (AMD EPYC).", "levels of the glass in our DFT code, once with HSE06 and twice with dielectric-dependent PBE0, 6 runs (126 atoms): 321 to 551 s each on 16 vCPUs (AMD EPYC).", "melt and quench of the film with PET-MAD, 16 runs (159 atoms): 1,903 to 3,832 s each on 4 vCPUs (AMD EPYC).", "relaxation of the sheet on the film with PET-MAD and D3, 16 runs (195 atoms): 452 to 760 s each on 4 vCPUs (AMD EPYC).", "r²SCAN+rVV10 relaxation of the stack in our DFT code, 16 runs (195 atoms): 82 to 324 s each on 16 vCPUs (AMD EPYC, Intel Xeon)."]}